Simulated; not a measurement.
{"formula": "RbAuI2Br2", "space_group": "P2_1/c", "property": "refractive index and optical absorption", "method": {"name": "r²SCAN+rVV10 by independent particles, moved to HSE06's gap, without excitons, local fields, phonons or spin–orbit coupling", "program": "dft", "known_error": "In our tests on 54 crystals with direct gaps over 1.2 eV, it missed the refractive index measured below the gap by 3% on average, while Abbe numbers were about a quarter too high, and absorption near the edge was often only half the measured."}, "notes": ["If p, d or f levels of Au and I form a band edge, spin–orbit coupling mixes them, which can brighten a weak or forbidden transition, though not one that parity forbids, and can shrink the spread between polarisations.", "The onsets share the error of HSE06's gap. In our one test on a compound with trivalent Cu, Ag or Au, the mixed-valent AgO, HSE06's gap was a few tenths of an eV narrower than the measured one, though it often overstates other metals' gaps between d levels.", "Coordinates of k are in the reciprocal axes of the conventional cell.", "The remaining notes are on the crystal's structure and ground state.", "In our tests on compounds of Rh, Ir, Pd, Pt or Au with oxygen or a halogen, the gap in r²SCAN+rVV10 was typically 30 to 50% narrower than HSE06's, which may itself be too wide.", "With spin–orbit coupling a gap in r²SCAN+rVV10 is usually too narrow, so it needn't be nearer the real one than the gap without."], "caution": "Some of these results are doubtful; see the notes after them.", "values": {"refractive_index_at_long_wavelengths": 2.57, "electronic_permittivity": 6.63, "refractive_index_at_589_nm": 2.47, "refractive_index_at_589_nm_by_polarisation": {"along b": 2.37, "at 4° from c": 1.75, "nearly perpendicular to the bc plane": 3.63}, "birefringence_at_long_wavelengths": 0.326, "birefringence_at_589_nm": 1.877, "abbe_number": null, "onset_of_direct_absorption_at_1_per_μm_eV": 1.7, "onset_above_band_gap_eV": 0.07, "onset_of_direct_absorption_at_10_per_μm_eV": 1.75, "direct_absorption_at_589_nm_per_μm": 31, "efficiency_of_an_ideal_solar_cell_0.5_μm_thick_by_direct_absorption_percent": 27.3}, "structure": {"cell": {"a": 7.464, "b": 6.369, "c": 10.419, "beta": 120.15}, "sites": [["Rb", "2a", 0, 0, 0], ["Au", "2d", 0.5, 0, 0.5], ["I", "4e", 0.4521, 0.1776, 0.8228], ["Br", "4e", 0.1208, 0.5328, 0.8769]], "relaxed_in": "r²SCAN+rVV10", "starting_structure": "a calculated one, made by putting other elements into a structure from the Materials Project or the Crystallography Open Database and relaxing it with the learned potential PET-OMat"}, "ground_state": {"method": "r²SCAN+rVV10", "program": "dft", "energy_above_hull_meV_per_atom": 0, "magnetic_order": "none"}, "notes_on_the_results": {"notes": ["Every transition is moved up by 0.50 eV, which makes the least direct gap 1.70 eV, as in HSE06. The band gap in HSE06 is 1.63 eV, and without phonons nothing is absorbed between the two.", "The transition across r²SCAN+rVV10's least direct gap, at a point near k = (0.06, 0.37, −0.27), is weak: its Kane energy 2|p|²/m is 0.64 eV, as a mean over polarisations. No transition at that point up to 3.0 eV higher has a mean Kane energy of 1 eV. But absorption is strong just above that gap, so the transition across the least direct gap doesn't describe the edge.", "Some polarisation reaches 1 per μm at 1.70 eV, and at 1.80 eV all of them do, a spread of 0.10 eV. The first polarisation lies along b and the last nearly perpendicular to the bc plane, 90° apart.", "Up to 9 eV, the mean ε₂, smoothed by 0.1 eV, has peaks of 11 at 1.9 eV, 3.8 at 4.8 eV and 6.0 at 7.9 eV.", "Light of 589 nm lies above the direct gap, so the index there is the real part of a complex one, which we haven't tested and which can change fast with the wavelength. The mean index doesn't rise from 656 nm to 486, where it is 3.78 and 2.02, so it has no Abbe number.", "Sunlight (AM1.5G) offers 24.7 mA/cm² above the band gap of 1.63 eV, of which a film 500 nm thick on a mirror, with no reflection at its front, absorbs 22.4 by direct transitions. With only the radiative loss of a perfect absorber with that gap, a film's efficiency would be 27.3%.", "Spin–orbit coupling, which is left out, narrows the least direct gap by 0.13 eV, and may move the onsets by as much.", "In hindsight, the test on AgO probably shows no error of HSE06's."]}, "run_times": {"this_property": ["HSE06 single point with band energies (12 atoms, 36 k-points, bands at 7 k-points): 28 s on 32 vCPUs (Intel Xeon).", "r²SCAN+rVV10 single point with independent-particle optics (12 atoms, 36 k-points, 18-point k-mesh for the optics, 149 bands, k·p interpolation between the k-points): 1.9 min on 4 vCPUs (Intel Xeon).", "r²SCAN+rVV10 single point with independent-particle optics (12 atoms, 36 k-points, 1 k-point for the optics, 21 empty bands): 53 s on 4 vCPUs (Intel Xeon).", "Together these used 26 vCPU-minutes."]}}